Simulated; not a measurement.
{"fragment": "Ta", "formula": "Ta", "face": "Al₃Ta(110)", "about": "Part of a network of reactions for the thermal atomic layer deposition of Al3Ta on itself. The slab was cut from the crystal at rev-vdW-DF2's lattice (a = 3.846, c = 8.550 Å), and is 8.1 Å thick, with its lowest 57% of atoms held and Al outermost. In rev-vdW-DF2 it had the lowest surface energy of 23 endings of 9 low-index faces that aren't polar, each in its smallest cell, at chemical potentials midway between those of the film's equilibria with its two neighbouring solids. In rev-vdW-DF2's tests of this slab with Cl, CO and an adatom, a finer k-mesh than the energies' moved an energy of adsorption by up to 0.01 eV (0.7%), a wider cell (where the site was the same) by 0.01 eV (0.6%), and more held layers by 0.04 eV (2.3%), where the percentages are of those energies' mean size.", "method": "Plane-wave PAW DFT. rev-vdW-DF2 made the structures and vibrations, from starts that learned potentials proposed, and r²SCAN+rVV10, optB88-vdW and RPBE are single points on those structures. optB88-vdW is close kin to rev-vdW-DF2, so their agreement shows little, and RPBE has no dispersion, so it binds large fragments too weakly. A star marks what is adsorbed. Each fragment is alone in its cell on a clean face, where a film that grows is crowded and rough. Energies are electronic, with no zero-point energy unless they say so. The slab is Al66Ta18, with its lowest 48 atoms held, in a cell of 1.40 nm² by 22.5 Å, with a dipole correction. Its k-mesh is 2×2 shifted for structures and 3×3 for energies, which are extrapolated from a Gaussian smearing of 0.2 eV. Each energy had a search for lower electronic states. rev-vdW-DF2's also tested for a magnet, and the other methods have spin only where it found one. Free molecules and solids were relaxed in rev-vdW-DF2 too, in cells and meshes of their own, and each method has one cutoff for them and the slab. Atoms count as bonded within 1.22 times the sum of their covalent radii plus 0.1 Å, and hollows of different stacking aren't told apart. Wavenumbers are with the slab held still, so by the reduced mass the stretch of a bond to one of its atoms is too low, by up to about half where that atom is much the lighter.", "search": "The learned potential PET-MAD relaxed 32 starts, which were made by docking it at random sites. Another learned potential relaxed 48 more starts. DFT relaxed 2 of the proposed structures.", "known_errors": ["Against 9 binding energies of H, O and small molecules on Ru, Rh and Ir, derived from measurements, the mean absolute error was 0.33 eV (29% of the mean size) in rev-vdW-DF2, 0.49 (43%) in r²SCAN+rVV10, 0.33 (29%) in optB88-vdW and 0.29 (25%) in RPBE. In rev-vdW-DF2, all of them were too strong. RPBE's error is mostly that of NH₃ and two alkanes, which it binds too weakly or not at all. In rev-vdW-DF2, 7 differences between them of over 0.2 eV (0.61 on average) were 25% off, and 100% had the right sign. So rev-vdW-DF2 missed our pass mark (0.2 eV and 25%, with differences under 50% off and 85% right in sign). Trends between faces are barely tested. No measured case had a halogen, a precursor or a large ligand, or was on Mo or a compound.", "A random 75 early fragments were searched again, about three times as hard and from another seed. In rev-vdW-DF2 that found a state over 0.1 eV lower (3% of a mean formation energy) in 6 of them, by at most 0.8 eV. The larger ones among them had had about 50 to 65 starts on PET-MAD, where later ones have 112."], "formation_energy_eV": {"reaction": "Ta(solid) → Ta*", "rev-vdW-DF2": 2.2, "r²SCAN+rVV10": 2.41, "optB88-vdW": 2.14, "RPBE": 2.03, "range": "0.38 eV, 17% of their mean size (0.27 eV without RPBE)", "signs": "agree"}, "in_rev-vdW-DF2": {"bonded": "Ta to 6 Al and 1 Ta", "bonds_to_the_slab_Å": {"Ta1–Ta(s)": [2.5], "Ta1–Al(s)": [2.74, 2.74, 2.74, 2.74, 3.41, 3.41]}, "bader_charge_e": -0.43, "work_function_eV": {"clean": 4.01, "with_it": 4.09}, "d_band_centre_of_the_bonded_atoms_when_clean_eV": 0.47, "largest_move_of_a_slab_atom_Å": 0.22, "wavenumbers_cm-1": "75 110 155", "poses_and_their_eV_above_it_on_the_structures_mesh": [["Ta to 6 Al and 1 Ta", 0.0], ["Ta to 5 Al", 0.7]], "structure_Å": "Ta1 0.00 0.00 1.07; Ta(s) 0.00 0.00 -1.42; Al(s) -2.70 0.00 -1.01; Al(s) 2.70 0.00 -1.01; Al(s) -1.36 2.21 0.21; Al(s) 1.36 -2.22 0.21; Al(s) 1.35 2.21 0.20; Al(s) -1.36 -2.21 0.20"}, "run_times": ["a search for a fragment's poses with the learned potential PET-MAD (85 atoms): 87 s on 16 vCPUs (Intel Xeon).", "relaxations with a learned potential, and not DFT (85 atoms): 6 s on one shared H100.", "rev-vdW-DF2 relaxation of a slab, 3 runs (84 to 85 atoms): 35 to 435 s each on 16 vCPUs (AMD EPYC, Intel Xeon).", "rev-vdW-DF2 single point on a slab, with a search for lower electronic states, 3 runs (84 to 85 atoms): 15 to 782 s each on 16 vCPUs (AMD EPYC, Intel Xeon).", "r²SCAN+rVV10 single point on a slab, with a search for lower electronic states, 2 runs (84 to 85 atoms): 89 to 99 s each on 16 vCPUs (AMD EPYC).", "optB88-vdW single point on a slab, with a search for lower electronic states, 2 runs (84 to 85 atoms): 33 to 43 s each on 16 vCPUs (AMD EPYC).", "RPBE single point on a slab, with a search for lower electronic states, 2 runs (84 to 85 atoms): 25 to 32 s each on 16 vCPUs (AMD EPYC).", "rev-vdW-DF2 force constants of an adsorbate by finite differences in the DFT code (85 atoms): 73 s on 16 vCPUs (AMD EPYC)."]}